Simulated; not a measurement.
{"formula": "NiHf3S6", "space_group": "R-3", "property": "orbital make-up of the electronic states", "method": {"name": "r²SCAN, with Löwdin's projections of the states", "program": "our DFT code", "known_error": "In our tests on 61 crystals, our DFT code and VASP agreed within 0.05 eV on a centre and 1 point on a share nine times in ten, but another choice of orbitals often changes a share by 10 to 60% of itself, and typically moves a centre by 0.1 eV, or by 0.3 for an early metal's d and 0.7 for a metal's p."}, "notes": ["Our DFT code projects the states on free atoms' orbitals, made orthogonal by Löwdin's method, and our own script averages over energy, so counts and shares are approximate.", "A shell's centre is the mean energy of the middle 80% of its filled states, over all its element's atoms, and its marks are the means around their 10% and 90% points. Its count includes its share of the bonds, so a formally empty shell has one too.", "Energies are from the Fermi level, and states are counted down to −12 eV, or −17 for Hf 5d and S 3p. A shell may have gaps between its marks, so its centre is a mean and needn't be a level. Weight in a distant band can pull a mark far out, and the centre too.", "Densities of states are of both spins, and are converged to about 5%, except beside narrow peaks and in dips. Those at the Fermi level are averaged over about 0.1 eV, so beside a steep edge they take in its tail.", "The rest of the states lies in shells that aren't named, such as most elements' outer s, or in no orbital, as between the atoms. Most metals' empty p shells aren't projected on, so their neighbours' counts and shares take in part of that weight.", "These states are calculated without spin–orbit coupling, which would split Hf 5d.", "The remaining notes are on the crystal's structure and ground state.", "Without a U, r²SCAN can turn an insulating sulfide or selenide with moments into a metal, as r²SCAN did GaV₄S₈ in our tests, though most such metals had no gap in HSE06 either.", "r²SCAN can give a metal moments that are too large, or that the real one lacks, and can choose the wrong order."], "structure": {"cell": {"a": 6.192, "c": 17.407}, "sites": [["Ni", "3a", 0, 0, 0], ["Hf", "3b", 0, 0, 0.5], ["Hf", "6c", 0, 0, 0.1728], ["S", "18f", 0.0046, 0.3268, 0.0809]], "relaxed_in": "r²SCAN", "starting_structure": "a calculated one from the Alexandria database"}, "values": {"filled_shells": {"Ni 3d": {"electrons_per_atom": 8.8, "centre_eV": -1.96, "lower_mark_eV": -4.4, "upper_mark_eV": -0.8}, "Hf 5d": {"electrons_per_atom": 2.8, "centre_eV": null, "lower_mark_eV": null, "upper_mark_eV": -1.1}, "S 3p": {"electrons_per_atom": 4.6, "centre_eV": -4.41, "lower_mark_eV": -6.3, "upper_mark_eV": -2.5}}, "states_at_the_fermi_level_per_eV_per_atom": 0.29, "mean_states_per_eV_per_atom_in_ranges_from_the_fermi_level": {"−1.5 to 0 eV": 0.33, "−0.3 to 0 eV": 0.37, "0 to 0.3 eV": 0.36, "0 to 1.5 eV": 0.45}, "shares_at_the_fermi_level_percent": {"Hf 5d": 40, "Ni 3d": 37, "S 3p": 16, "the rest": 7}, "states_at_the_fermi_level_per_eV_per_atom_of_its_element": {"Ni 3d": 1.09, "Hf 5d": 0.39, "S 3p": 0.08}}, "ground_state": {"method": "r²SCAN", "program": "our DFT code", "energy_above_hull_meV_per_atom": 77, "magnetic_order": "antiferromagnetic"}, "notes_on_the_results": {"notes": ["Part of Hf 5d lies far down, among the s bands, which pull its lower mark down to −12.5 eV, and can pull its centre too, which comes out at −5.00 eV, so neither is given as a value.", "Within 1.5 eV of the Fermi level the density of states, per eV and atom and averaged over about 0.1 eV, is highest (1.04) at the lower end of that range. Unaveraged, it is under 0.002, as in a gap or a very light band, from about −0.88 to −0.58 eV."]}, "run_times": {"this_property": ["Our DFT code, r²SCAN single point with density of states (20 atoms, 144 k-points, 880-point k-mesh for the density of states, spin-polarised): 8.8 min on 16 vCPUs (AMD EPYC)."]}}